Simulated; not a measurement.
{"formula": "Sr4PbPt4O11", "space_group": "P-1", "property": "Bader charges", "method": {"name": "r²SCAN, with Bader's analysis of the density", "program": "our DFT code", "known_error": "In our tests on over 100 crystals, our DFT code's and VASP's mean charges of an element differed by 0.01 e in the median, and by about 0.3 e at most, in perchlorates, where our DFT code's match a calculation with all the electrons."}, "notes": ["Sites are numbered by element in the order of the structure's list, and are given only where an element's atoms differ by 0.05 e or more.", "A Bader charge is not an oxidation state: in a salt it's usually smaller, and in an alloy it also counts how the atoms share the space.", "Our own script averages the atoms' charges, and gives any maximum of the density on a bond between two like atoms of a non-metal or metalloid to those atoms.", "The values leave out spin–orbit coupling."], "caution": "The crystal's structure or ground state is in some doubt; see the notes after the results.", "structure": {"cell": {"a": 5.691, "b": 9.992, "c": 10.098, "alpha": 89.53, "beta": 89.72, "gamma": 89.87}, "sites": [["Sr", "2i", 0.2494, 0.0338, 0.1268], ["Sr", "2i", 0.2504, 0.3753, 0.0473], ["Sr", "2i", 0.2512, 0.1151, 0.4835], ["Sr", "2i", 0.2511, 0.4659, 0.3944], ["Pb", "2i", 0.2161, 0.7548, 0.7285], ["Pt", "2i", 0.2486, 0.7932, 0.3539], ["Pt", "2i", 0.2499, 0.7022, 0.1071], ["Pt", "2i", 0.251, 0.128, 0.8163], ["Pt", "2i", 0.2505, 0.3766, 0.7228], ["O", "2i", 0, 0.9312, 0.3098], ["O", "2i", 0.001, 0.167, 0.9551], ["O", "2i", 0.0055, 0.5614, 0.1495], ["O", "2i", 0.0122, 0.3298, 0.5854], ["O", "2i", 0.1748, 0.2478, 0.2649], ["O", "2i", 0.2465, 0.8668, 0.5356], ["O", "2i", 0.2513, 0.5548, 0.6338], ["O", "2i", 0.488, 0.3281, 0.584], ["O", "2i", 0.4917, 0.5602, 0.1523], ["O", "2i", 0.4952, 0.9325, 0.31], ["O", "2i", 0.4971, 0.168, 0.9556]], "relaxed_in": "r²SCAN", "starting_structure": "a calculated one from the Materials Project"}, "values": {"mean_charges_e": {"Sr": 1.61, "Pb": 1.21, "Pt": 1.12, "O": -1.1}, "charges_of_unlike_sites_e": {"Pt1": 1.36, "Pt2": 0.87, "Pt3": 0.86, "Pt4": 1.37, "O1": -1.06, "O2": -1.1, "O3": -1.09, "O4": -1.04, "O5": -1.4, "O6": -1.07, "O7": -1.07, "O8": -1.04, "O9": -1.09, "O10": -1.06, "O11": -1.11}, "mean_basin_volumes_Å3": {"Sr": 16.1, "Pb": 25.8, "Pt": 15.1, "O": 12.4}}, "ground_state": {"method": "r²SCAN", "program": "our DFT code", "energy_above_hull_meV_per_atom": 0, "magnetic_order": "none"}, "notes_on_the_results": {"notes": ["The remaining notes are on the crystal's structure and ground state.", "The ground state's band edges weren't searched for again with spin–orbit coupling, so its gap with that may be too wide.", "In our tests on compounds of Rh, Ir, Pd, Pt or Au with oxygen or a halogen, so narrow a gap in r²SCAN was typically 45 to 65% narrower than HSE06's, which may itself be too wide."]}, "run_times": {"this_property": ["Our DFT code, r²SCAN single point with Bader charges (40 atoms, 64 k-points): 50 s on 16 vCPUs (AMD EPYC)."]}}